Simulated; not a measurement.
{"formula": "Pr2O3", "space_group": "P-3m1", "property": "electric field gradients and quadrupole couplings", "method": {"name": "r²SCAN", "program": "our DFT code", "known_error": "In our tests on 74 crystals, 83 quadrupole couplings of various elements lay typically 10% from the measured ones, and within 25% four times in five, though small ones can be far off."}, "notes": ["The gradients are for atoms at rest. Vzz is the tensor's principal value of largest size. A coupling is the size of eQVzz/h, for the isotope's tabulated quadrupole moment Q (Stone, IAEA, INDC(NDS)-0833, 2021). A site's number counts its element's sites in the structure's order.", "Any hyperfine field from the 4f moments of Pr is left out.", "The remaining notes are on the crystal's structure and ground state.", "Pr is calculated as trivalent, with its 4f electrons held in the core, so their moment and levels are left out. Its PAW file is pslibrary's, regenerated with an added f projector that was set by agreement with VASP.", "Pr's filled 4f level can really lie above the anions' bands, and narrow the gap greatly.", "The gap in r²SCAN is usually too narrow, unless a real 4f level lies inside it."], "structure": {"cell": {"a": 3.895, "c": 6.086}, "sites": [["Pr", "2d", "1/3", "2/3", 0.2476], ["O", "1a", 0, 0, 0], ["O", "2d", "1/3", "2/3", 0.6453]], "relaxed_in": "r²SCAN", "starting_structure": "a calculated one from the Materials Project"}, "values": {"sites": {"Pr": {"Vzz_1e21_V_per_m2": null}, "O1": {"Vzz_1e21_V_per_m2": -1.61, "asymmetry": 0.0, "Vzz_axis": "along c", "isotope": "17O", "quadrupole_coupling_size_MHz": 0.999, "highest_NQR_line_MHz": 0.3}, "O2": {"Vzz_1e21_V_per_m2": 0.65, "asymmetry": 0.0, "Vzz_axis": "along c (towards a neighbouring Pr)", "isotope": "17O", "quadrupole_coupling_size_MHz": 0.402, "highest_NQR_line_MHz": 0.121}}}, "ground_state": {"method": "r²SCAN", "program": "our DFT code", "energy_above_hull_meV_per_atom": 0, "magnetic_order_without_4f_moments": "none"}, "notes_on_the_results": {"notes": ["In 10²¹ V/m², Vzz comes out as +11.8 (asymmetry 0.00) at Pr. That isn't given as a value, since the 4f electrons are frozen as a round shell, which leaves out their own gradient.", "By Löwdin's projections, O1's p orbital along the axis of Vzz holds 1.71 electrons, and the two across it 1.67 each on average; O2's p orbital along the axis of Vzz holds 1.65 electrons, and the two across it 1.66 each on average. These counts move charge from anions to cations, so they compare only between sites with like neighbours, and to about 0.03 electron. In our tests an imbalance of under 0.2 electron followed the gradient poorly."]}, "run_times": {"this_property": ["Our DFT code, r²SCAN single point with electric field gradients (5 atoms, 576 k-points): 5 s on 4 vCPUs (AMD EPYC).", "Our DFT code, r²SCAN single point (5 atoms, 576 k-points): 6 s on 4 vCPUs (AMD EPYC).", "Together these used 44 vCPU-seconds."]}}